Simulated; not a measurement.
{"formula": "ErNiB4", "space_group": "Pbam", "property": "surface energy and work function", "of": {"face": "(1 0 0)", "termination": "B, with B at 0.54 Å, ErNiB at 0.65 Å, B at 1.13 Å, B at 1.54 Å, ErNiB at 2.03 Å, B at 2.14 Å, B at 2.68 Å, B at 2.93 Å and B at 3.47 Å beneath it as cut"}, "method": {"name": "r²SCAN on a slab", "program": "our DFT code", "known_error": "In our r²SCAN tests, work functions were 0.2 eV too low on average and up to 0.7 (37 faces of 16 crystals), and five elements' mean surface energies within 21% of measurement; compounds' are untested."}, "notes": ["The slab has no spin, so any moment that Ni would take up at the face is left out.", "The surface stress is rough: in our test on one face of a metal, it went from 0.8 to 1.9 N/m with the mesh and the thickness.", "The slab is bare and stoichiometric. A learned potential (PET-OMat) chose its cut and starting positions, from which r²SCAN relaxed it. A reconstruction may have been missed, and no other thickness was tried.", "The remaining notes are on the crystal's structure and ground state.", "A real form can lie above another if it is made at high pressure or temperature. DFT can also misrank two forms, as r²SCAN puts rutile above anatase, and hcp Co above bcc.", "Er is calculated as trivalent, with its 4f electrons held in the core, so their moment and levels are left out. Its PAW file is pslibrary's, regenerated with an added f projector that was set by agreement with VASP."], "values": {"surface_energy_J_per_m2": 3.0, "work_function_eV": 4.45, "tensile_surface_stress_averaged_over_directions_N_per_m": 1.5, "outer_atoms_move_out_from_slab_middle_A": {"B": -0.28}}, "structure": {"cell": {"a": 5.867, "b": 11.381, "c": 3.377}, "sites": [["Er", "4g", 0.1271, 0.1502, 0], ["Ni", "4g", 0.1335, 0.4117, 0], ["B", "4h", 0.0217, 0.6911, 0.5], ["B", "4h", 0.1133, 0.5471, 0.5], ["B", "4h", 0.1377, 0.9668, 0.5], ["B", "4h", 0.2153, 0.815, 0.5]], "relaxed_in": "r²SCAN", "starting_structure": "a calculated one from the Materials Project", "slab": {"atoms": 48, "thickness_A": 11.7, "surface_cell": {"a": 3.38, "b": 11.38, "gamma": 90.0}}}, "ground_state": {"method": "r²SCAN", "program": "our DFT code", "energy_above_hull_meV_per_atom": 36, "magnetic_order_without_4f_moments": "none"}, "notes_on_the_results": {"notes": ["The cut breaks 31.2 Er–B (2.62 to 2.65 Å), 20.8 Ni–B (2.25 to 2.27 Å), 10.4 B–B (1.71 to 1.80 Å), 10.4 Er–Ni (2.98 to 3.05 Å) and 2.6 Ni–Ni (2.55 Å) bonds per nm², for the two new faces together.", "The remaining notes are on the crystal's structure and ground state.", "The crystal lies 36 meV per atom above another structure of this formula, a measured one (COD 1511732) in space group I4/mmm."]}, "run_times": {"this_property": ["The learned potential PET-OMat, first guess at the structure, which DFT may not use (24 atoms): 10 s on 4 vCPUs (AMD EPYC).", "The learned potential PET-OMat, screening and relaxations of candidate slabs, 4 runs: from 58 s (at most 112 atoms, 1 face) to 5.2 min (at most 112 atoms, 12 faces) on 16 vCPUs (AMD EPYC), summing to 9.0 min.", "Our DFT code, r²SCAN relaxation in a fixed cell, 3 runs (cell with vacuum): from 2.6 min (24 atoms, 77 k-points, 7 steps) to 69 min (120 atoms, 20 k-points, 7 steps) on 16 vCPUs, summing to 80 min.", "Our DFT code, r²SCAN single point, 6 runs: from 47 s (24 atoms, 960 k-points) to 16 min (120 atoms, 35 k-points, cell with vacuum) on 16 vCPUs, summing to 23 min.", "Together these used 30 vCPU-hours.", "These runs were for 3 cuts of its faces together."]}}